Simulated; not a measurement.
{"formula": "TaW2MoB4", "space_group": "Pmm2", "property": "optical response and colour of a metal", "method": {"name": "r²SCAN", "program": "dft", "known_error": "In our tests on 21 metals, its reflectance near 633 nm missed the measured one by 4 percentage points in the median, but by 19 to 28 in copper, TiN and AuAl₂, and in an earlier test by 38 in VN."}, "notes": ["The spectrum is that of independent particles, without local fields or spin–orbit coupling. The free electrons' damping isn't calculated, but taken as 0.1 eV. The transitions between bands are smeared by 0.1 eV, and their lifetimes, which would smooth peaks and dips, are left out.", "A reflectance is a flat surface's at normal incidence, and the colour is that of its mirror reflection in daylight. They and ε are means over polarisations. The film is free-standing and has that mean ε, and the sunlight is AM1.5G. The sphere is far smaller than the wavelength, and a value for a range is a mean over photon energy.", "The lowest plasmon is taken as the first energy at which ε₁ rises through zero with an ε₂ under 2, or under 5 if that zero is sharp."], "values": {"unscreened_plasma_energy_of_free_electrons_eV": 6.09, "least_unscreened_plasma_energy_over_polarisations_eV": 5.7, "polarisation_of_plasmon_and_onset": "along a", "lowest_plasmon_eV": null, "interband_onset_eV": null, "reflectance_percent": {"450 nm": 51, "550 nm": 54, "633 nm": 57, "650 nm": 59}, "permittivity_at_633_nm": {"ε1": -3.9, "ε2": 17}, "interband_ε2": {"0.5 eV": 71, "0.75 eV": 59, "1 eV": 45, "1.25 eV": 34, "1.5 eV": 28, "2 eV": 17, "3 eV": 13, "5 eV": 14}, "plasmonic_quality_−ε1/ε2_at_633_nm": 0.22, "colour_CIELAB": {"L*": 79, "a*": 0, "b*": 4, "C*": 4}, "sunlight_absorbed_by_an_opaque_piece_percent": 35, "daylight_through_a_10_nm_film_percent": 24, "width_of_hyperbolic_range_eV": 0.0, "absorption_of_a_small_sphere_in_water_um2_per_um3": {"400 to 700 nm": 16, "700 to 1350 nm": 4.0}, "mean_interband_ε2_from_800_to_2500_nm": 46}, "structure": {"cell": {"a": 3.094, "b": 3.191, "c": 8.541}, "sites": [["Ta", "1a", 0, 0, 0], ["W", "1c", 0.5, 0, 0.2923], ["W", "1d", 0.5, 0.5, 0.7869], ["Mo", "1b", 0, 0.5, 0.5008], ["B", "1a", 0, 0, 0.7053], ["B", "1b", 0, 0.5, 0.2079], ["B", "1c", 0.5, 0, 0.5838], ["B", "1d", 0.5, 0.5, 0.0902]], "relaxed_in": "r²SCAN", "starting_structure": "a calculated one, made by putting other elements into a structure from the Materials Project or the Crystallography Open Database and relaxing it with the learned potential PET-OMat"}, "ground_state": {"method": "r²SCAN", "program": "dft", "energy_above_hull_meV_per_atom": 13, "magnetic_order": "none"}, "notes_on_the_results": {"notes": ["The free electrons' plasma energy is 6.09 eV (6.8 along a, 5.7 along b and 5.8 along c). The plasmon is given for light polarised along a, where the crystal conducts best. That polarisation's ε₁ first rises through zero at 3.24 eV, but with an ε₂ of 9.5 that is too damped to count as a plasmon. That polarisation has no plasmon up to 24 eV.", "Up to 8 eV, the mean ε₂ of the transitions between bands has a local peak of 15 at 5.1 eV. For light polarised along a, the ε₂ of the transitions between bands is already over 1 at 0.3 eV, the lowest energy that is looked at, so no onset is given.", "At 633 nm, by axis, ε is −7.2 + 17i along a, 0.21 + 20i along b and −4.7 + 16i along c. Depending on the polarisation, it reflects 61% along a, 53% along b and 57% along c, a contrast of 7 points by the unrounded values.", "The absorption of a small sphere of it in water has no strong, clear peak between 0.5 and 5 eV. The sphere's plasmon needs ε₁ near −3.5 and a small ε₂.", "From 2.39 eV to 3.24 eV, ε₁ is negative for one polarisation and positive for another, and that is the widest of several such stretches. But to count as hyperbolic it has to be larger in size than ε₂ in both, and no such range is 0.05 eV wide. Within that stretch it comes nearest at 2.99 eV, where ε is −2.1 + 10i along a, 2.0 + 15i along b and 2.8 + 14i along c."]}, "run_times": {"this_property": ["r²SCAN single point with independent-particle optics (8 atoms, 704 k-points, 352-point k-mesh for the optics, 85 bands, k·p interpolation between the k-points): 77 s on 4 vCPUs (AMD EPYC)."]}}